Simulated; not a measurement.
{"property": "capture of carriers at a defect's level", "host": "4H-SiC", "formula": "SiC", "space_group": "P6_3mc", "defect": "an interstitial H next to an interstitial H", "symbol": "H_i–H_i", "level": "(-1/-2)", "series": ["Capture at the levels of H_i–H_i in 4H-SiC", "Capture at the (-1/-2) level of H_i in 4H-SiC, alone and with a neighbouring defect"], "method": "Every value is calculated by DFT, and not measured, in our plane-wave PAW DFT code. Each is under its method's name: the screened hybrid HSE06; DD-r²SCAN, which is r²SCAN with a share of 1/ε∞ = 0.151 of unscreened exact exchange; the middle-range hybrid HISS; or plain r²SCAN, whose gap is too narrow. The cell has 160 sites, on r²SCAN's lattice, with a shifted 2×2×2 k-mesh and smooth cutoffs centred on 480 eV (HSE06 and HISS) and 510 eV (DD-r²SCAN and r²SCAN). Each charge's start came from a search of many sites, shapes and spins in r²SCAN and HSE06, on an earlier build. HSE06 relaxed those starts. To find two states that a downhill path joins, one charge's structure is then given the other charge and relaxed. Each method relaxed both states at those spins, and followed each along the line through the minima, with closed shells kept unpolarised. Lower electronic states were searched for at both minima's structures, and not at the other points. The points take a looser SCF tolerance than the default, which moved a test's energy by under 0.2 meV. Where the carrier leaves its orbital on the defect, the difference of the two curves is extended as a straight line. Levels have Kumagai and Oba's correction (Phys. Rev. B 89, 195205), and count from that method's own band edges. The ions beyond the cell are added, as a second vibration that a point charge displaces, to the relaxation energies, Huang–Rhys factors, light, barriers and cross-sections. Cross-sections follow Alkauskas, Yan and Van de Walle (Phys. Rev. B 90, 075202), on each method's anharmonic curves. All take HSE06's electron–phonon coupling with the bands within 26 meV of the edge, uncorrected for the cell's charge, and a point charge's Sommerfeld factor at HSE06's harmonic mean mass. That analysis is by our own code. There is no spin–orbit coupling, dispersion term, vibrational entropy or narrowing of the gap by vibrations.", "lab_check": {"result": "This kind missed most of the marks that were set before it was compared with measurements. Only its levels passed. The figures are HSE06's, mostly for Si, Ge and GaN, and no gate oxide or silicon nitride was checked.", "levels": "Passed in HSE06 and DD-r²SCAN, and missed in the other two. 55 of 57 were found, and missed by 0.13 eV on average (10% of the gap), and by up to 0.67. DD-r²SCAN's missed by 0.13, HISS's by 0.18 and r²SCAN's by 0.28. Differences within a host missed by 0.14 eV, which is 90% of their mean size, though those over 0.2 eV had the right sign in 93% of pairs. The only three in oxides (Ga₂O₃ and ZnO) were all about 0.4 eV too shallow (34 to 71% of their depth). HSE06's gaps of GaN and AlN are 8% too narrow, and the other hybrids' 5 to 16% too wide. Oxides' gaps may be further off.", "relaxation_energies": "Missed. 20 were too large by 0.17 eV on average (53% of the measured mean), as an offset and not a factor, and the other hybrids' were larger still. In GaN about 0.07 eV of that comes from how the measured ones are defined. Changes within a host were good to 28%, and those over 0.1 eV had the right sign in 96% of pairs. Ten phonon energies were 37% too low, largely as they leave out the ions beyond the cell.", "light": "Missed. All 16 energies were too low, by 0.45 eV on average (17%; DD-r²SCAN's missed by 12% and HISS's by 11%) and by up to 1.3 in ZnO, though changes over 0.2 eV within a host all had the right sign. Ten widths in GaN were within 11% on average, but their order was unreliable.", "cross_sections": "Missed badly. 30 of 44 got a value. The 16 that release under three times their relaxation energy were off by a median factor of 10, and by up to 10⁵. The other 14 were off by a median factor of about 6,000, and by up to 10¹⁰ or more, nearly all too low, as were all 7 at attractive centres.", "barriers": "Missed. The cross-sections' own had a value for only 11, which missed by 0.02 eV on average, or as much as their size. Of the 16 classical barriers on the curves, 8 were under 0.1 eV, and the rest were 0.12 to 2.3 eV. So a high barrier or a small cross-section here doesn't show that the real capture is slow."}, "known_error": "A random sample, of 69 levels of 25 defects, was repeated in HSE06 in a cell about twice as large, at one k-point. In gaps over 2 eV the levels moved by 0.3% of the gap on average, the relaxation energies by 1.5% of their mean and the barriers by 5% of theirs. In narrower gaps those were 1.3%, 7% and 27%, the last mostly in a few cases. Cross-sections typically moved under twofold, but at worst by over 10⁵ (in Ge). By the later, fuller set of those repeats, about one in nine distances between the minima, and one in seven Huang–Rhys factors, moved by 10% or more. Searching 26 crossings in all coordinates changed their barriers by about 20% of their mean, and lowered 5 by over 0.1 eV. In a small cell, VASP's HSE06 repeated 172 sums of the two relaxation energies to 0.3% of their mean in the wider gaps, and to 0.5% in the narrower. In one more it ended in another electronic state, and was 55% higher. A barrier that rests on an extended curve is rough. Searching 61 defects again, with three times the random moves, found a lower state at 7 of their 183 stable charges (4%).", "definitions": "Q is the mass-weighted distance along the straight line from the higher charge's minimum (x = 0) to the lower's (x = 1). A charge's relaxation energy is its energy at the other's structure above its own minimum. Its phonon energy is from the cell's curvature along Q about that minimum, and its Huang–Rhys factor counts the phonons in its relaxation. A barrier on the curves is the least classical energy at which the two states meet, with the carrier at its band's edge. Tunnelling or a crossing off the line can make a real activation energy far lower, and a repulsive centre's field adds to it. Marcus's is (released − λ)²/4λ, for the mean relaxation energy λ, where the two are within twofold. A capture is inverted if it releases more than the final charge's relaxation energy. Light's energies are vertical ones, between the level and that band's edge. They're given where they lie in the gap and both charges keep the carrier on the defect, and don't show that it glows. A width is at half height, for a Gaussian. It takes one vibration along the line for all those in the cell, and so is narrower than they would give wherever soft and stiff ones both take part. A cross-section is for direct capture by many phonons alone, into one final structure, and is the coefficient over √(3kT/m), with the density-of-states mass. It leaves out capture through excited or hydrogen-like states, other vibrations, Auger capture and light, so a real one can be far larger. The carrier is taken to be in its band, though many oxides trap holes by themselves. A host's atom between the sites, with an empty site beside it, has sometimes just swung aside by about 1 Å, with its bonds whole. A small v is a vacancy.", "notes_with_values_in_HSE06_unless_they_name_another_method": ["Some of these results are doubtful; see the notes after them."], "band_gap_eV": {"HSE06": 3.14, "DD-r²SCAN": 3.5, "HISS": 3.68, "r²SCAN": 2.61}, "level_above_valence_band_eV": {"HSE06": 1.57, "DD-r²SCAN": 1.68, "HISS": 1.84, "r²SCAN": 1.18}, "distance_between_the_minima_u½Å": {"HSE06": 1.08, "DD-r²SCAN": 1.1, "HISS": 1.14, "r²SCAN": 1.03}, "longest_move_of_an_atom_Å": {"HSE06": 0.24, "DD-r²SCAN": 0.22, "HISS": 0.25, "r²SCAN": 0.19}, "part_of_each_relaxation_energy_from_ions_beyond_the_cell_eV": 0.09, "states": [{"charge": -1, "net_spin_μB": 1, "structure_in_HSE06": "One H lies between the sites, with 4 Si at 1.79 to 1.83 Å. One H lies between the sites, with 3 Si at 1.91 to 1.98 Å and 3 C at 1.99 to 2.12 Å. Those two atoms are 3.81 Å apart.", "relaxation_energy_eV": {"HSE06": 0.6, "DD-r²SCAN": 0.61, "HISS": 0.75, "r²SCAN": 0.45}, "phonon_energy_meV": {"HSE06": 64, "DD-r²SCAN": 63, "HISS": 67, "r²SCAN": 59}, "Huang_Rhys_factor": {"HSE06": 8.7, "DD-r²SCAN": 9.0, "HISS": 11.0, "r²SCAN": 6.8}}, {"charge": -2, "net_spin_μB": 0, "structure_in_HSE06": "One H lies between the sites, with 4 Si at 1.77 to 1.84 Å. One H lies between the sites, with 3 Si at 1.75 to 1.78 Å. Those two atoms are 4.03 Å apart.", "relaxation_energy_eV": {"HSE06": 0.77, "DD-r²SCAN": 0.79, "HISS": 0.9, "r²SCAN": 0.66}, "phonon_energy_meV": {"HSE06": 74, "DD-r²SCAN": 73, "HISS": 76, "r²SCAN": 71}, "Huang_Rhys_factor": {"HSE06": 9.9, "DD-r²SCAN": 10.0, "HISS": 11.0, "r²SCAN": 8.8}}], "electron_capture": {"reaction": "H_i–H_i(-1) + e⁻ → H_i–H_i(-2)", "centre": "repulsive", "energy_released_eV": {"HSE06": 1.57, "DD-r²SCAN": 1.82, "HISS": 1.84, "r²SCAN": 1.43}, "Marcus's_barrier_eV": {"HSE06": 0.29, "DD-r²SCAN": 0.45, "HISS": 0.31, "r²SCAN": 0.35}, "emitted_light_eV": {"HSE06": 0.8, "DD-r²SCAN": 1.03, "HISS": 0.94, "r²SCAN": 0.77}, "its_width_at_0_K_eV": {"HSE06": 0.56, "DD-r²SCAN": 0.57, "HISS": 0.61, "r²SCAN": 0.52}, "absorbed_light_that_frees_the_carrier_eV": {"HSE06": 2.17, "DD-r²SCAN": 2.43, "HISS": 2.59, "r²SCAN": 1.88}, "direct_multiphonon_cross_section_at_300_K_cm²": {"HSE06": 2e-18, "DD-r²SCAN": 3e-19, "HISS": 9.1e-19, "r²SCAN": 1.9e-18}, "its_range_among_the_hybrids_in_decades": 0.8, "in_HSE06": {"coupling_eV_per_u½Å": 0.17, "coupling_taken_at": "H_i–H_i(-1)", "Sommerfeld_factor_at_300_K": 0.014, "coefficient_at_300_K_cm³_per_s": 3.8e-11, "cross_section_cm²": {"150 K": 3.8e-19, "450 K": 5.8e-18}, "its_activation_energy_near_300_K_eV": 0.07}}, "hole_capture": {"reaction": "H_i–H_i(-2) + h⁺ → H_i–H_i(-1)", "centre": "attractive", "energy_released_eV": {"HSE06": 1.57, "DD-r²SCAN": 1.68, "HISS": 1.84, "r²SCAN": 1.18}, "barrier_rests_on_an_extended_curve_in": "HSE06, DD-r²SCAN and HISS", "barrier_on_the_curves_eV": {"HSE06": "0.4 to 0.9, by where the extension begins", "DD-r²SCAN": "0.4 to 1.1, by where the extension begins", "r²SCAN": "not found, as the level stops moving"}, "Marcus's_barrier_eV": {"HSE06": 0.29, "DD-r²SCAN": 0.35, "HISS": 0.31, "r²SCAN": 0.18}, "emitted_light_eV": {"HSE06": 0.97, "DD-r²SCAN": 1.08, "HISS": 1.09, "r²SCAN": 0.73}, "its_width_at_0_K_eV": {"HISS": 0.49, "r²SCAN": 0.34}, "absorbed_light_that_frees_the_carrier_eV": {"HSE06": 2.34, "DD-r²SCAN": 2.47, "HISS": 2.74, "r²SCAN": 1.83}, "doubts_on_the_cross_section": "An attractive centre often captures much faster through its hydrogen-like states.", "direct_multiphonon_cross_section_at_300_K_cm²": {"HISS": 5.9e-19}, "in_HSE06": {"coupling_eV_per_u½Å": 0.0036, "coupling_taken_at": "H_i–H_i(-1)", "Sommerfeld_factor_at_300_K": 27.0}}, "agreement_between_methods": {"the_level_lies": {"in the gap's upper half": "HSE06", "in the gap's lower half": "DD-r²SCAN, HISS and r²SCAN"}, "the_electron's_capture_is": {"inverted": "HSE06, DD-r²SCAN, HISS and r²SCAN"}, "the_hole's_capture_is": {"inverted": "HSE06, DD-r²SCAN, HISS and r²SCAN"}, "range_of_λ_among_the_hybrids_as_percent_of_its_mean": 19}, "atoms_in_HSE06": {"orbital_that_takes_the_carrier": "By Löwdin's projections at x = 0.5 and one k-point, which can make like atoms differ, it has 37% on H2 (mostly s), and 7% on the half of the atoms that is furthest from the defect.", "bonds_and_near_distances_that_change_most_Å_from_-1_to_-2": ["Si7–H2 1.979 → 1.750", "Si6–H2 1.955 → 1.758", "Si7–C10 1.900 → 1.971", "Si6–C9 1.902 → 1.972", "Si5–C8 1.899 → 1.965", "Si2–H1 1.805 → 1.773"], "columns": "atom | place at x = 0, in Å from the defect's middle | move to x = 1, in Å | moments at x = 0 and 1, in μB | Bader charges likewise", "nearest_atoms": ["H1 | -0.75 1.31 1.16 | 0.00 0.02 0.02 | 0.00 0.00 | -0.73 -0.74", "H2 | 0.75 -1.31 -1.16 | 0.04 -0.04 -0.23 | 0.26 0.00 | -0.14 -0.73", "Si1 | 0.72 0.48 0.56 | 0.01 -0.01 -0.01 | 0.02 0.00 | 2.85 2.85", "Si2 | -0.75 1.32 2.97 | 0.00 0.00 -0.01 | 0.00 0.00 | 2.85 2.85", "Si3 | -2.23 0.47 0.56 | -0.01 -0.01 0.00 | 0.03 0.00 | 2.85 2.86", "Si4 | -0.75 3.03 0.55 | 0.00 -0.01 0.01 | 0.00 0.00 | 2.86 2.85", "Si5 | -0.74 -0.47 -2.01 | 0.07 -0.04 0.03 | 0.06 0.00 | 2.84 2.85", "Si6 | 2.31 -0.46 -1.99 | -0.08 -0.05 0.03 | 0.06 0.00 | 2.83 2.85", "Si7 | 0.79 -3.10 -2.00 | 0.00 0.10 0.03 | 0.06 0.00 | 2.83 2.85", "C1 | -0.75 -0.50 -0.13 | -0.02 0.01 0.02 | 0.06 0.00 | -2.79 -2.83", "C2 | 2.31 -0.44 -0.08 | 0.01 0.01 0.01 | 0.04 0.00 | -2.81 -2.83", "C3 | 0.79 -3.13 -0.09 | 0.00 -0.01 0.01 | 0.04 0.00 | -2.83 -2.84", "C4 | -2.33 0.41 2.45 | 0.00 0.00 0.00 | 0.00 0.00 | -2.85 -2.86", "C5 | 0.83 0.41 2.45 | 0.00 0.00 0.00 | 0.00 0.00 | -2.86 -2.86", "C6 | 0.79 0.45 -2.65 | 0.00 0.03 -0.02 | 0.04 0.00 | -2.84 -2.86", "C7 | 2.34 -2.24 -2.64 | 0.04 -0.02 -0.03 | 0.03 0.00 | -2.85 -2.86", "C8 | -2.29 0.43 -2.63 | 0.02 -0.01 0.01 | 0.01 0.00 | -2.86 -2.85", "C9 | 3.86 0.43 -2.62 | -0.02 -0.01 0.01 | 0.01 0.00 | -2.86 -2.85", "C10 | 0.79 -4.89 -2.63 | 0.00 0.03 0.01 | 0.01 0.00 | -2.86 -2.84"]}, "curves_in_HSE06": {"columns": "x | Q in u½Å | the cell's energy in eV above its own minimum, of H_i–H_i(-1) | of H_i–H_i(-2). Brackets mark a point that the curve leaves out, as one charge's electrons are changing their state there or before it, and a dash one that wasn't obtained.", "points": ["-2.16 | -2.32 | 2.590 | (4.978)", "-1.57 | -1.70 | 1.395 | 3.600", "-1.03 | -1.11 | 0.600 | 2.430", "-0.50 | -0.54 | 0.143 | 1.439", "0.00 | 0.00 | 0.000 | 0.682", "0.25 | 0.27 | 0.035 | 0.396", "0.50 | 0.54 | 0.138 | 0.181", "0.75 | 0.81 | 0.304 | 0.047", "1.00 | 1.08 | (0.508) | 0.000", "1.44 | 1.55 | (0.798) | 0.152", "1.86 | 2.01 | – | 0.612", "2.29 | 2.47 | – | 1.408", "2.73 | 2.94 | – | 2.603"]}, "host_crystal": {"primitive_cell_Å": ["3.0779 0.0000 0.0000", "-1.5390 2.6655 0.0000", "0.0000 0.0000 10.0772"], "supercell_matrix": [[0, 4, 0], [2, -1, -1], [-5, -2, 0]], "nearest_image_Å": 12.3, "means_over_directions_in_r²SCAN": {"optical_permittivity": 6.64, "static_permittivity": 10.0, "mean_longitudinal_optical_phonon_meV": 121}, "masses_of_one_band_and_valley_in_HSE06": {"electron": {"density_of_states": 0.35, "harmonic_mean": 0.34}, "hole": {"density_of_states": 1.6, "harmonic_mean": 0.68}}}, "notes_on_the_results": {"notes_with_values_in_HSE06_unless_they_name_another_method": ["H_i–H_i(-1) is never the lowest charge (a negative U), by at least 1.24 eV: 0 and -2 are equal at 2.82 eV from the valence band's edge.", "In the search for starts this pair at -2 lay above its separated parts at every Fermi level, so there it isn't bound, and would last only while they can't move.", "In HSE06 and DD-r²SCAN the range of the hole's barrier includes an extension from a point at which two orbitals seem to mix, which tends to be too high.", "In HSE06 and DD-r²SCAN the carrier changes its orbital on the defect between the minima. The curves keep to one orbital, so barriers beyond that change are less sure.", "In r²SCAN the level stops moving along the line before it reaches the valence band. An excited state, which an extended curve may follow, or other motions could still take it there, so this doesn't show that holes are captured slowly.", "In r²SCAN the carrier moves to other atoms on the way to the valence band, and the curves follow it. Its first orbital might still reach the band."]}, "run_times": ["HSE06 relaxation and search for lower electronic states in our DFT code, 3 runs (162 atoms): 20 to 24 s each on one H200.", "HSE06 in our DFT code: both charges' relaxations, the points of both curves, and the searches for lower electronic states (162 atoms): 147 s on one H200.", "HSE06 relaxation of the perfect supercell, and band edges in the primitive cell, in our DFT code (160 atoms): 14 s on one H200.", "HSE06 electron–phonon couplings with the band edges in our DFT code (162 atoms): 108 s on one H200.", "DD-r²SCAN in our DFT code: both charges' relaxations, the points of both curves, and the searches for lower electronic states (162 atoms): 200 s on one H200.", "DD-r²SCAN relaxation of the perfect supercell, and band edges in the primitive cell, in our DFT code (160 atoms): 15 s on one H200.", "HISS in our DFT code: both charges' relaxations, the points of both curves, and the searches for lower electronic states (162 atoms): 178 s on one H200.", "HISS relaxation of the perfect supercell, and band edges in the primitive cell, in our DFT code (160 atoms): 38 s on one H200.", "r²SCAN in our DFT code: both charges' relaxations, the points of both curves, and the searches for lower electronic states (162 atoms): 932 s on 32 vCPUs (Intel Xeon).", "r²SCAN relaxation of the perfect supercell, and band edges in the primitive cell, in our DFT code (160 atoms): 17 s on 32 vCPUs (AMD EPYC)."]}